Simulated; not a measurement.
{"formula": "Ru6PdP4", "space_group": "P-6m2", "property": "Bader charges", "method": {"name": "r²SCAN, with Bader's analysis of the density", "program": "our DFT code", "known_error": "In our tests on over 100 crystals, our DFT code's and VASP's mean charges of an element differed by 0.01 e in the median, and by about 0.3 e at most, in perchlorates, where our DFT code's match a calculation with all the electrons."}, "notes": ["Sites are numbered by element in the order of the structure's list, and are given only where an element's atoms differ by 0.05 e or more.", "A Bader charge is not an oxidation state: in a salt it's usually smaller, and in an alloy it also counts how the atoms share the space.", "Our own script averages the atoms' charges, and gives any maximum of the density on a bond between two like atoms of a non-metal or metalloid to those atoms.", "Electrons between the atoms, as in an electride, count as an atom's unless the density has a maximum there."], "structure": {"cell": {"a": 7, "c": 3.483}, "sites": [["Ru", "3j", 0.5376, 0.4624, 0], ["Ru", "3k", 0.1933, 0.8067, 0.5], ["Pd", "1a", 0, 0, 0], ["P", "1c", "1/3", "2/3", 0], ["P", "3k", 0.8165, 0.1835, 0.5]], "relaxed_in": "r²SCAN", "starting_structure": "a calculated one from the Alexandria database"}, "values": {"mean_charges_e": {"Ru": 0.13, "Pd": 0.09, "P": -0.21}, "charges_of_unlike_sites_e": {"Ru1": 0.17, "Ru2": 0.09, "P1": -0.28, "P2": -0.19}, "mean_basin_volumes_Å3": {"Ru": 13.7, "Pd": 15.8, "P": 12.5}}, "ground_state": {"method": "r²SCAN", "program": "our DFT code", "energy_above_hull_meV_per_atom": 91, "magnetic_order": "none"}, "run_times": {"this_property": ["Our DFT code, r²SCAN single point with Bader charges (11 atoms, 686 k-points): 79 s on 4 vCPUs (Intel Xeon)."]}}